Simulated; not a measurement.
{"series": "B in place of Si at the dislocations of 4H-SiC", "what_changes": "the dislocation", "about": "These values are gathered from the members' own records, and the series may have further members that aren't given here. A pair of members is compared in the methods that have both. The methods disagree on it if two put it in opposite orders, each by more than any stated margin, and it's otherwise too close to tell if one is within that margin. Signs are counted likewise. A percentage is null where the mean size is within the margin. Agreement between methods doesn't show that they're right.", "quantities": [{"quantity": "the binding energy at the best place found, with the Fermi level at mid-gap unless a note says otherwise, in eV (positive for attraction)", "methods_and_checks": ["Plane-wave PAW DFT, on periodic arrays of dislocations 1 to 4 nm apart. r²SCAN relaxed the structures, and the other methods are single points. This kind of calculation missed its small check against measurements. In Si, r²SCAN binds neutral O 44% and neutral B 90% more strongly than measured, and neutral Au 53% more weakly, though measurements average over sites. A weaker check of sites, mostly against images of nitride alloys, passed with 9 of 10: in eight cases in GaN, AlN and diamond (four from one experiment) r²SCAN puts the solute on the observed side of the core, as its size alone would, and in GaN it picks the dislocation that gathers more Al, but not the one that gathers more Mg. Binding energies in other hosts, and the charge levels, are unchecked."], "members": [{"member": "basal 30° Shockley partial (C core)", "note": "Its charge is −1 at the core and −1 in the perfect crystal.", "r²SCAN": 0.28, "HSE06": 0.26, "dielectric-dependent r²SCAN hybrid": 0.29}, {"member": "basal 30° Shockley partial (Si core)", "note": "Its charge is +1 at the core and −1 in the perfect crystal.", "r²SCAN": 1.05, "HSE06": 1.23, "dielectric-dependent r²SCAN hybrid": 1.19}, {"member": "basal 90° Shockley partial (C core; double period)", "note": "Its charge is −1 at the core and −1 in the perfect crystal.", "r²SCAN": 0.46, "HSE06": 0.45, "dielectric-dependent r²SCAN hybrid": 0.47}, {"member": "basal 90° Shockley partial (C core; single period)", "note": "Its charge is −1 at the core and −1 in the perfect crystal.", "r²SCAN": 0.54, "HSE06": 0.52, "dielectric-dependent r²SCAN hybrid": 0.55}, {"member": "basal 90° Shockley partial (Si core; double period)", "note": "Its charge is +1 at the core and −1 in the perfect crystal.", "r²SCAN": 0.8, "HSE06": 0.99, "dielectric-dependent r²SCAN hybrid": 0.93}, {"member": "basal 90° Shockley partial (Si core; single period)", "note": "Its charge is +1 at the core and −1 in the perfect crystal.", "r²SCAN": 1.15, "HSE06": 1.35, "dielectric-dependent r²SCAN hybrid": 1.31}, {"member": "Frank partial of vacancy type (C core)", "note": "Its charge is 0 at the core and −1 in the perfect crystal.", "r²SCAN": 1.54, "HSE06": 1.56, "dielectric-dependent r²SCAN hybrid": 1.67}, {"member": "Frank partial of vacancy type (Si core)", "note": "Its charge is +1 at the core and −1 in the perfect crystal.", "r²SCAN": 1.1, "HSE06": 1.3, "dielectric-dependent r²SCAN hybrid": 1.28}, {"member": "threading edge (a-type) dislocation", "note": "Its charge is −1 at the core and −1 in the perfect crystal. In r²SCAN the clean cell would itself take up charge at that Fermi level, so the neutral line isn't the true reference there. Its record lists other doubts.", "r²SCAN": 2.35, "HSE06": 2.39, "dielectric-dependent r²SCAN hybrid": 2.37}], "agreement": {"margin": 0.03, "all methods": {"on_each_member's_sign": {"agree": 9, "disagree": 0}, "on_each_pair's_order": {"agree": 35, "disagree": 0, "too_close_to_tell": 1}}, "HSE06 against r²SCAN": {"on_each_member's_sign": {"agree": 9, "disagree": 0}, "on_each_pair's_order": {"agree": 36, "disagree": 0}, "mean_difference": 0.0867, "mean_absolute_difference_as_percent_of_the_mean_size": 9.5, "mean_absolute_difference_in_changes_between_members_as_percent_of_their_mean_size": 16.1}, "dielectric-dependent r²SCAN hybrid against r²SCAN": {"on_each_member's_sign": {"agree": 9, "disagree": 0}, "on_each_pair's_order": {"agree": 35, "disagree": 0, "too_close_to_tell": 1}, "mean_difference": 0.0878, "mean_absolute_difference_as_percent_of_the_mean_size": 8.5, "mean_absolute_difference_in_changes_between_members_as_percent_of_their_mean_size": 11.5}}}]}